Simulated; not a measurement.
{"formula": "Ba2HoOsO6", "space_group": "Fm-3m", "property": "effective masses", "method": {"name": "r²SCAN without spin–orbit coupling or phonons, as the bare bands' conductivity masses, averaged over each edge's carriers at 300 K", "program": "Our DFT code and BoltzTraP2 26.3.1", "known_error": "We have no test on magnets, whose masses depend strongly on the functional."}, "notes": ["The distance to the next band is the least at one k-point, among the states within 0.1 eV of the edge.", "The masses are averaged over magnetic domains.", "Spin–orbit coupling on its heavy atoms can change the masses markedly.", "Real 4f levels, which are left out, can lie within the gap, and then take the place of a band edge.", "The moments are held in their order, which a real crystal may have lost at 300 K. Another order, even of nearly the same energy, can halve or double a heavy mass.", "The remaining notes are on the crystal's structure and ground state.", "Ho is calculated as trivalent, with its 4f electrons held in the core, so their moment and levels are left out. Its PAW file is pslibrary's, regenerated with an added f projector that was set by agreement with VASP.", "The ground state's values with spin–orbit coupling are our DFT code's without it, plus the changes that VASP finds in r²SCAN, since our DFT code can't add it with our PAW files that hold 4f electrons in the core.", "The magnetic orders were compared without spin–orbit coupling, which is strong on Os, and can change which is lowest.", "r²SCAN can choose the wrong magnetic order, or give one to a crystal that really has none."], "caution": "Some of these results are doubtful; see the notes after them.", "values": {"electron_mass_mₑ": 0.76, "electron_density_of_states_mass_mₑ": 1.5, "effective_density_of_conduction_states_at_300_K_per_cm3": 4.6e+19, "distance_to_the_next_conduction_band_of_its_spin_eV": 0.63, "hole_mass_mₑ": 2.1, "hole_density_of_states_mass_mₑ": 3.2, "effective_density_of_valence_states_at_300_K_per_cm3": 1.4e+20, "distance_to_the_next_valence_band_of_its_spin_eV": 0.34}, "structure": {"cell": {"a": 8.35}, "sites": [["Ba", "8c", 0.25, 0.25, 0.25], ["Ho", "4a", 0, 0, 0], ["Os", "4b", 0.5, 0.5, 0.5], ["O", "24e", 0.2646, 0, 0]], "relaxed_in": "r²SCAN", "starting_structure": "a calculated one from the Open Quantum Materials Database"}, "ground_state": {"method": "r²SCAN", "program": "our DFT code", "energy_above_hull_meV_per_atom": 0, "magnetic_order_without_4f_moments": "antiferromagnetic"}, "notes_on_the_results": {"notes": ["The gap of these bands, 0.71 eV, is well under HSE06's, 1.88, so their edges may be other states than the real ones, or have other shapes.", "The magnetic cell is twice as large as the crystal's primitive cell. That folds the bands, so the next band can be the same one, brought from another wavevector.", "The remaining notes are on the crystal's structure and ground state.", "Without a U, the gap in r²SCAN of a compound with moments on an open d shell can be several times too narrow."]}, "run_times": {"this_property": ["Our DFT code, r²SCAN single point with band energies, 5 runs (20 atoms, 150 k-points, spin-polarised): from 21 s to 64 s (both of those: bands at 320 k-points) on 16 vCPUs, summing to 3.6 min.", "BoltzTraP2, band interpolation and Boltzmann transport (20 atoms, 8 bands, 327 irreducible k-points): 4 s on 4 vCPUs (Intel Xeon).", "Together these used 58 vCPU-minutes."]}}